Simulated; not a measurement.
{"series": "A molecule breaks one of a surface atom's bonds (the etchant: CH₃F; the proton's relay: none; the atom's end groups: F; the atom's bonds to the solid: 3; the kind of bond: one to the solid)", "what_changes": "the surface and its site", "about": "These values are gathered from the members' own records, and the series may have further members that aren't given here. A pair of members is compared in the methods that have both. The methods disagree on it if two put it in opposite orders, each by more than any stated margin, and it's otherwise too close to tell if one is within that margin. Signs are counted likewise. A percentage is null where the mean size is within the margin. Agreement between methods doesn't show that they're right.", "quantities": [{"quantity": "the barrier from the lowest earlier minimum on the surface to the saddle, in eV", "methods_and_checks": [{"for": ["amorphous SiO₂ with 4.1 F per nm²; site 1; (*O)₃SiF; bond to *O (a back bond)", "amorphous SiO₂ with 4.1 OH per nm²; site 1; (*O)₃SiF; bond to *O (a back bond)", "α-cristobalite SiO₂(101) with 4.9 F per nm²; site 1; (*O)₃SiF; bond to *O (a back bond)", "α-cristobalite SiO₂(101) with 4.9 single silanols per nm²; site 1; (*O)₃SiF; bond to *O (a back bond)", "β-Si₃N₄(0001) with 6.0 F and 6.0 NH per nm²; site 1; (*N)₂(*NH)SiF; bond to *NH (a back bond)"], "about": "Plane-wave PAW DFT on slabs in VASP 6.6.1, with no zero-point terms. A learned potential proposed the structures, r²SCAN+rVV10 converged them, and any other method is a single point on those. Where 17 saddles from the same search were set against experiments, mostly for small molecules on silicon and metals, r²SCAN+rVV10's energy from the gas was off by 0.38 eV on average (70% of their mean size), and too low in 16. Against seven measured activation energies of eliminations from silanes, halodisilanes and germanes in the gas, r²SCAN+rVV10 with zero-point terms was off by 0.18 eV on average (8%), and missed our mark on the changes between like reactions (0.28 eV off, or about 100% of their mean size). On those molecules ωB97M-V (7%) and CCSD(T) (5%) met our marks. The highest step of one atom's removal didn't predict the measured activation energies of eight whole etches of Si and SiO₂, and missed our mark. Three of those, all by halogens or their atoms, had a stage for which no path to a stable product was found, and the other five were off by 0.8 eV on average (about 80%). These checks, and any counts of repeated searches, are from calculations in our DFT code, another code. The quickest 26 of 28 steps that were searched afresh in both codes had the same sort of outcome, though in one a search found only a part of the path. Their r²SCAN+rVV10 barriers and other energies differed by a mean 0.018 eV (under 2%), and by at most 0.05 eV but for two reaction energies (0.13 and 0.28 eV), whose searches probably found different products. The other 2 weren't compared. RPBE has no dispersion term, so can put a state that dispersion binds, as it does a large adsorbed molecule, far too high. The methods' agreement is therefore also counted without it. A value “on a cluster” is a hybrid's on the slab, corrected to the named method on a cluster that is cut from it, and so isn't independent of that hybrid's."}, {"for": ["amorphous Si₃N₄ with 4.3 F and 4.3 NH per nm²; site 1; (*N)₃SiF; bond to *N (a back bond)", "amorphous Si₃N₄ with 4.3 F and 4.3 NH per nm²; site 2; (*N)₂(*NH)SiF; bond to *NH (a back bond)", "β-Si₃N₄(0001) with 6.0 NH₂ and 6.0 NH per nm²; site 1; (*N)₂(*NH)SiF; bond to *NH (a back bond)"], "about": "Plane-wave PAW DFT on slabs in VASP 6.6.1, with no zero-point terms. A learned potential proposed the structures, r²SCAN+rVV10 converged them, and any other method is a single point on those. Where 17 saddles from the same search were set against experiments, mostly for small molecules on silicon and metals, r²SCAN+rVV10's energy from the gas was off by 0.38 eV on average (70% of their mean size), and too low in 16. Against seven measured activation energies of eliminations from silanes, halodisilanes and germanes in the gas, r²SCAN+rVV10 with zero-point terms was off by 0.18 eV on average (8%), and missed our mark on the changes between like reactions (0.28 eV off, or about 100% of their mean size). On those molecules ωB97M-V (7%) and CCSD(T) (5%) met our marks. The highest step of one atom's removal didn't predict the measured activation energies of eight whole etches of Si and SiO₂, and missed our mark. Three of those, all by halogens or their atoms, had a stage for which no path to a stable product was found, and the other five were off by 0.8 eV on average (about 80%). These checks, and any counts of repeated searches, are from calculations in our DFT code, another code. The quickest 26 of 28 steps that were searched afresh in both codes had the same sort of outcome, though in one a search found only a part of the path. Their r²SCAN+rVV10 barriers and other energies differed by a mean 0.018 eV (under 2%), and by at most 0.05 eV but for two reaction energies (0.13 and 0.28 eV), whose searches probably found different products. The other 2 weren't compared. RPBE has no dispersion term, so can put a state that dispersion binds, as it does a large adsorbed molecule, far too high. The methods' agreement is therefore also counted without it."}], "members": [{"member": "amorphous SiO₂ with 4.1 F per nm²; site 1; (*O)₃SiF; bond to *O (a back bond)", "note": "Its own record lists a doubt.", "r²SCAN+rVV10": 2.63, "CCSD(T) on a cluster": 2.92, "HSE06-D3(BJ)": 2.91, "rev-vdW-DF2": 2.52, "RPBE": 2.74, "ωB97M-V on a cluster": 2.79}, {"member": "amorphous SiO₂ with 4.1 OH per nm²; site 1; (*O)₃SiF; bond to *O (a back bond)", "note": "Its own record lists a doubt. It counts from a form of the surface 0.25 eV below the prepared one.", "r²SCAN+rVV10": 2.51, "CCSD(T) on a cluster": 2.8, "HSE06-D3(BJ)": 2.76, "rev-vdW-DF2": 2.36, "RPBE": 2.64, "ωB97M-V on a cluster": 2.66}, {"member": "amorphous Si₃N₄ with 4.3 F and 4.3 NH per nm²; site 1; (*N)₃SiF; bond to *N (a back bond)", "note": "Its own record lists a doubt.", "r²SCAN+rVV10": 2.25, "HSE06-D3(BJ)": 2.52, "rev-vdW-DF2": 2.25, "RPBE": 2.44}, {"member": "amorphous Si₃N₄ with 4.3 F and 4.3 NH per nm²; site 2; (*N)₂(*NH)SiF; bond to *NH (a back bond)", "note": "Other bonds changed too, so its value isn't this step's. The bond may stay as a dative one, so this is an addition across it. One of its states has no gap, and so no true spin state."}, {"member": "α-cristobalite SiO₂(101) with 4.9 F per nm²; site 1; (*O)₃SiF; bond to *O (a back bond)", "r²SCAN+rVV10": 2.7, "CCSD(T) on a cluster": 2.98, "HSE06-D3(BJ)": 2.92, "rev-vdW-DF2": 2.54, "RPBE": 2.8, "ωB97M-V on a cluster": 2.85}, {"member": "α-cristobalite SiO₂(101) with 4.9 single silanols per nm²; site 1; (*O)₃SiF; bond to *O (a back bond)", "r²SCAN+rVV10": 2.74, "CCSD(T) on a cluster": 3.1, "HSE06-D3(BJ)": 3.04, "rev-vdW-DF2": 2.66, "RPBE": 3.05, "ωB97M-V on a cluster": 2.94}, {"member": "β-Si₃N₄(0001) with 6.0 F and 6.0 NH per nm²; site 1; (*N)₂(*NH)SiF; bond to *NH (a back bond)", "note": "Its own record lists a doubt. Its path passes a lower adduct in which the bond stays as a dative one (intermediate 2, 0.88 eV below the product in r²SCAN+rVV10), and like steps that are written as additions stop at that adduct. ", "r²SCAN+rVV10": 3.3, "CCSD(T) on a cluster": 3.67, "HSE06-D3(BJ)": 3.63, "rev-vdW-DF2": 3.19, "RPBE": 3.75, "ωB97M-V on a cluster": 3.62}, {"member": "β-Si₃N₄(0001) with 6.0 NH₂ and 6.0 NH per nm²; site 1; (*N)₂(*NH)SiF; bond to *NH (a back bond)", "note": "No path was found. The bond may stay as a dative one, so this is an addition across it."}], "agreement": {"margin": 0.03, "all methods but CCSD(T) on a cluster and RPBE and ωB97M-V on a cluster": {"on_each_member's_sign": {"agree": 6, "disagree": 0}, "on_each_pair's_order": {"agree": 14, "disagree": 0, "too_close_to_tell": 1}}, "all methods": {"on_each_member's_sign": {"agree": 6, "disagree": 0}, "on_each_pair's_order": {"agree": 14, "disagree": 0, "too_close_to_tell": 1}}, "HSE06-D3(BJ) against r²SCAN+rVV10": {"on_each_member's_sign": {"agree": 6, "disagree": 0}, "on_each_pair's_order": {"agree": 14, "disagree": 0, "too_close_to_tell": 1}, "mean_difference": 0.275, "mean_absolute_difference_as_percent_of_the_mean_size": 10.2, "mean_absolute_difference_in_changes_between_members_as_percent_of_their_mean_size": 11.8}, "rev-vdW-DF2 against r²SCAN+rVV10": {"on_each_member's_sign": {"agree": 6, "disagree": 0}, "on_each_pair's_order": {"agree": 14, "disagree": 0, "too_close_to_tell": 1}, "mean_difference": -0.102, "mean_absolute_difference_as_percent_of_the_mean_size": 3.8, "mean_absolute_difference_in_changes_between_members_as_percent_of_their_mean_size": 16.8}, "RPBE against r²SCAN+rVV10": {"on_each_member's_sign": {"agree": 6, "disagree": 0}, "on_each_pair's_order": {"agree": 15, "disagree": 0}, "mean_difference": 0.215, "mean_absolute_difference_as_percent_of_the_mean_size": 8.0, "mean_absolute_difference_in_changes_between_members_as_percent_of_their_mean_size": 40.1}, "CCSD(T) on a cluster against r²SCAN+rVV10": {"on_each_member's_sign": {"agree": 5, "disagree": 0}, "on_each_pair's_order": {"agree": 10, "disagree": 0}, "mean_difference": 0.318, "mean_absolute_difference_as_percent_of_the_mean_size": 11.5, "mean_absolute_difference_in_changes_between_members_as_percent_of_their_mean_size": 14.8}, "ωB97M-V on a cluster against r²SCAN+rVV10": {"on_each_member's_sign": {"agree": 5, "disagree": 0}, "on_each_pair's_order": {"agree": 10, "disagree": 0}, "mean_difference": 0.196, "mean_absolute_difference_as_percent_of_the_mean_size": 7.1, "mean_absolute_difference_in_changes_between_members_as_percent_of_their_mean_size": 23.1}}}, {"quantity": "the largest rise on the whole way from the reactants to the products, any desorption included, in eV", "methods_and_checks": [{"for": ["amorphous SiO₂ with 4.1 F per nm²; site 1; (*O)₃SiF; bond to *O (a back bond)", "amorphous SiO₂ with 4.1 OH per nm²; site 1; (*O)₃SiF; bond to *O (a back bond)", "α-cristobalite SiO₂(101) with 4.9 F per nm²; site 1; (*O)₃SiF; bond to *O (a back bond)", "α-cristobalite SiO₂(101) with 4.9 single silanols per nm²; site 1; (*O)₃SiF; bond to *O (a back bond)", "β-Si₃N₄(0001) with 6.0 F and 6.0 NH per nm²; site 1; (*N)₂(*NH)SiF; bond to *NH (a back bond)"], "about": "Plane-wave PAW DFT on slabs in VASP 6.6.1, with no zero-point terms. A learned potential proposed the structures, r²SCAN+rVV10 converged them, and any other method is a single point on those. Where 17 saddles from the same search were set against experiments, mostly for small molecules on silicon and metals, r²SCAN+rVV10's energy from the gas was off by 0.38 eV on average (70% of their mean size), and too low in 16. Against seven measured activation energies of eliminations from silanes, halodisilanes and germanes in the gas, r²SCAN+rVV10 with zero-point terms was off by 0.18 eV on average (8%), and missed our mark on the changes between like reactions (0.28 eV off, or about 100% of their mean size). On those molecules ωB97M-V (7%) and CCSD(T) (5%) met our marks. The highest step of one atom's removal didn't predict the measured activation energies of eight whole etches of Si and SiO₂, and missed our mark. Three of those, all by halogens or their atoms, had a stage for which no path to a stable product was found, and the other five were off by 0.8 eV on average (about 80%). These checks, and any counts of repeated searches, are from calculations in our DFT code, another code. The quickest 26 of 28 steps that were searched afresh in both codes had the same sort of outcome, though in one a search found only a part of the path. Their r²SCAN+rVV10 barriers and other energies differed by a mean 0.018 eV (under 2%), and by at most 0.05 eV but for two reaction energies (0.13 and 0.28 eV), whose searches probably found different products. The other 2 weren't compared. RPBE has no dispersion term, so can put a state that dispersion binds, as it does a large adsorbed molecule, far too high. The methods' agreement is therefore also counted without it. A value “on a cluster” is a hybrid's on the slab, corrected to the named method on a cluster that is cut from it, and so isn't independent of that hybrid's."}, {"for": ["amorphous Si₃N₄ with 4.3 F and 4.3 NH per nm²; site 1; (*N)₃SiF; bond to *N (a back bond)", "amorphous Si₃N₄ with 4.3 F and 4.3 NH per nm²; site 2; (*N)₂(*NH)SiF; bond to *NH (a back bond)", "β-Si₃N₄(0001) with 6.0 NH₂ and 6.0 NH per nm²; site 1; (*N)₂(*NH)SiF; bond to *NH (a back bond)"], "about": "Plane-wave PAW DFT on slabs in VASP 6.6.1, with no zero-point terms. A learned potential proposed the structures, r²SCAN+rVV10 converged them, and any other method is a single point on those. Where 17 saddles from the same search were set against experiments, mostly for small molecules on silicon and metals, r²SCAN+rVV10's energy from the gas was off by 0.38 eV on average (70% of their mean size), and too low in 16. Against seven measured activation energies of eliminations from silanes, halodisilanes and germanes in the gas, r²SCAN+rVV10 with zero-point terms was off by 0.18 eV on average (8%), and missed our mark on the changes between like reactions (0.28 eV off, or about 100% of their mean size). On those molecules ωB97M-V (7%) and CCSD(T) (5%) met our marks. The highest step of one atom's removal didn't predict the measured activation energies of eight whole etches of Si and SiO₂, and missed our mark. Three of those, all by halogens or their atoms, had a stage for which no path to a stable product was found, and the other five were off by 0.8 eV on average (about 80%). These checks, and any counts of repeated searches, are from calculations in our DFT code, another code. The quickest 26 of 28 steps that were searched afresh in both codes had the same sort of outcome, though in one a search found only a part of the path. Their r²SCAN+rVV10 barriers and other energies differed by a mean 0.018 eV (under 2%), and by at most 0.05 eV but for two reaction energies (0.13 and 0.28 eV), whose searches probably found different products. The other 2 weren't compared. RPBE has no dispersion term, so can put a state that dispersion binds, as it does a large adsorbed molecule, far too high. The methods' agreement is therefore also counted without it."}], "members": [{"member": "amorphous SiO₂ with 4.1 F per nm²; site 1; (*O)₃SiF; bond to *O (a back bond)", "note": "Its own record lists a doubt.", "r²SCAN+rVV10": 2.63, "CCSD(T) on a cluster": 2.92, "HSE06-D3(BJ)": 2.91, "rev-vdW-DF2": 2.52, "RPBE": 2.95, "ωB97M-V on a cluster": 2.79}, {"member": "amorphous SiO₂ with 4.1 OH per nm²; site 1; (*O)₃SiF; bond to *O (a back bond)", "note": "Its own record lists a doubt. It counts from a form of the surface 0.25 eV below the prepared one.", "r²SCAN+rVV10": 2.51, "CCSD(T) on a cluster": 2.8, "HSE06-D3(BJ)": 2.76, "rev-vdW-DF2": 2.36, "RPBE": 2.78, "ωB97M-V on a cluster": 2.66}, {"member": "amorphous Si₃N₄ with 4.3 F and 4.3 NH per nm²; site 1; (*N)₃SiF; bond to *N (a back bond)", "note": "Its own record lists a doubt.", "r²SCAN+rVV10": 2.25, "HSE06-D3(BJ)": 2.52, "rev-vdW-DF2": 2.25, "RPBE": 2.44}, {"member": "amorphous Si₃N₄ with 4.3 F and 4.3 NH per nm²; site 2; (*N)₂(*NH)SiF; bond to *NH (a back bond)", "note": "Other bonds changed too, so its value isn't this step's. The bond may stay as a dative one, so this is an addition across it. One of its states has no gap, and so no true spin state."}, {"member": "α-cristobalite SiO₂(101) with 4.9 F per nm²; site 1; (*O)₃SiF; bond to *O (a back bond)", "r²SCAN+rVV10": 2.7, "CCSD(T) on a cluster": 2.98, "HSE06-D3(BJ)": 2.92, "rev-vdW-DF2": 2.54, "RPBE": 2.9, "ωB97M-V on a cluster": 2.85}, {"member": "α-cristobalite SiO₂(101) with 4.9 single silanols per nm²; site 1; (*O)₃SiF; bond to *O (a back bond)", "r²SCAN+rVV10": 2.74, "CCSD(T) on a cluster": 3.1, "HSE06-D3(BJ)": 3.04, "rev-vdW-DF2": 2.66, "RPBE": 3.05, "ωB97M-V on a cluster": 2.94}, {"member": "β-Si₃N₄(0001) with 6.0 F and 6.0 NH per nm²; site 1; (*N)₂(*NH)SiF; bond to *NH (a back bond)", "note": "Its own record lists a doubt. Its path passes a lower adduct in which the bond stays as a dative one (intermediate 2, 0.88 eV below the product in r²SCAN+rVV10), and like steps that are written as additions stop at that adduct. ", "r²SCAN+rVV10": 3.3, "CCSD(T) on a cluster": 3.67, "HSE06-D3(BJ)": 3.63, "rev-vdW-DF2": 3.19, "RPBE": 3.83, "ωB97M-V on a cluster": 3.62}, {"member": "β-Si₃N₄(0001) with 6.0 NH₂ and 6.0 NH per nm²; site 1; (*N)₂(*NH)SiF; bond to *NH (a back bond)", "note": "No path was found. The bond may stay as a dative one, so this is an addition across it."}], "agreement": {"margin": 0.03, "all methods but CCSD(T) on a cluster and RPBE and ωB97M-V on a cluster": {"on_each_member's_sign": {"agree": 6, "disagree": 0}, "on_each_pair's_order": {"agree": 14, "disagree": 0, "too_close_to_tell": 1}}, "all methods": {"on_each_member's_sign": {"agree": 6, "disagree": 0}, "on_each_pair's_order": {"agree": 14, "disagree": 1}}, "HSE06-D3(BJ) against r²SCAN+rVV10": {"on_each_member's_sign": {"agree": 6, "disagree": 0}, "on_each_pair's_order": {"agree": 14, "disagree": 0, "too_close_to_tell": 1}, "mean_difference": 0.275, "mean_absolute_difference_as_percent_of_the_mean_size": 10.2, "mean_absolute_difference_in_changes_between_members_as_percent_of_their_mean_size": 11.8}, "rev-vdW-DF2 against r²SCAN+rVV10": {"on_each_member's_sign": {"agree": 6, "disagree": 0}, "on_each_pair's_order": {"agree": 14, "disagree": 0, "too_close_to_tell": 1}, "mean_difference": -0.102, "mean_absolute_difference_as_percent_of_the_mean_size": 3.8, "mean_absolute_difference_in_changes_between_members_as_percent_of_their_mean_size": 16.8}, "RPBE against r²SCAN+rVV10": {"on_each_member's_sign": {"agree": 6, "disagree": 0}, "on_each_pair's_order": {"agree": 14, "disagree": 1}, "mean_difference": 0.303, "mean_absolute_difference_as_percent_of_the_mean_size": 11.3, "mean_absolute_difference_in_changes_between_members_as_percent_of_their_mean_size": 34.9}, "CCSD(T) on a cluster against r²SCAN+rVV10": {"on_each_member's_sign": {"agree": 5, "disagree": 0}, "on_each_pair's_order": {"agree": 10, "disagree": 0}, "mean_difference": 0.318, "mean_absolute_difference_as_percent_of_the_mean_size": 11.5, "mean_absolute_difference_in_changes_between_members_as_percent_of_their_mean_size": 14.8}, "ωB97M-V on a cluster against r²SCAN+rVV10": {"on_each_member's_sign": {"agree": 5, "disagree": 0}, "on_each_pair's_order": {"agree": 10, "disagree": 0}, "mean_difference": 0.196, "mean_absolute_difference_as_percent_of_the_mean_size": 7.1, "mean_absolute_difference_in_changes_between_members_as_percent_of_their_mean_size": 23.1}}}, {"quantity": "the saddle's energy from the gas, in eV", "methods_and_checks": [{"for": ["amorphous SiO₂ with 4.1 F per nm²; site 1; (*O)₃SiF; bond to *O (a back bond)", "amorphous SiO₂ with 4.1 OH per nm²; site 1; (*O)₃SiF; bond to *O (a back bond)", "α-cristobalite SiO₂(101) with 4.9 F per nm²; site 1; (*O)₃SiF; bond to *O (a back bond)", "α-cristobalite SiO₂(101) with 4.9 single silanols per nm²; site 1; (*O)₃SiF; bond to *O (a back bond)", "β-Si₃N₄(0001) with 6.0 F and 6.0 NH per nm²; site 1; (*N)₂(*NH)SiF; bond to *NH (a back bond)"], "about": "Plane-wave PAW DFT on slabs in VASP 6.6.1, with no zero-point terms. A learned potential proposed the structures, r²SCAN+rVV10 converged them, and any other method is a single point on those. Where 17 saddles from the same search were set against experiments, mostly for small molecules on silicon and metals, r²SCAN+rVV10's energy from the gas was off by 0.38 eV on average (70% of their mean size), and too low in 16. Against seven measured activation energies of eliminations from silanes, halodisilanes and germanes in the gas, r²SCAN+rVV10 with zero-point terms was off by 0.18 eV on average (8%), and missed our mark on the changes between like reactions (0.28 eV off, or about 100% of their mean size). On those molecules ωB97M-V (7%) and CCSD(T) (5%) met our marks. The highest step of one atom's removal didn't predict the measured activation energies of eight whole etches of Si and SiO₂, and missed our mark. Three of those, all by halogens or their atoms, had a stage for which no path to a stable product was found, and the other five were off by 0.8 eV on average (about 80%). These checks, and any counts of repeated searches, are from calculations in our DFT code, another code. The quickest 26 of 28 steps that were searched afresh in both codes had the same sort of outcome, though in one a search found only a part of the path. Their r²SCAN+rVV10 barriers and other energies differed by a mean 0.018 eV (under 2%), and by at most 0.05 eV but for two reaction energies (0.13 and 0.28 eV), whose searches probably found different products. The other 2 weren't compared. RPBE has no dispersion term, so can put a state that dispersion binds, as it does a large adsorbed molecule, far too high. The methods' agreement is therefore also counted without it. A value “on a cluster” is a hybrid's on the slab, corrected to the named method on a cluster that is cut from it, and so isn't independent of that hybrid's."}, {"for": ["amorphous Si₃N₄ with 4.3 F and 4.3 NH per nm²; site 1; (*N)₃SiF; bond to *N (a back bond)", "amorphous Si₃N₄ with 4.3 F and 4.3 NH per nm²; site 2; (*N)₂(*NH)SiF; bond to *NH (a back bond)", "β-Si₃N₄(0001) with 6.0 NH₂ and 6.0 NH per nm²; site 1; (*N)₂(*NH)SiF; bond to *NH (a back bond)"], "about": "Plane-wave PAW DFT on slabs in VASP 6.6.1, with no zero-point terms. A learned potential proposed the structures, r²SCAN+rVV10 converged them, and any other method is a single point on those. Where 17 saddles from the same search were set against experiments, mostly for small molecules on silicon and metals, r²SCAN+rVV10's energy from the gas was off by 0.38 eV on average (70% of their mean size), and too low in 16. Against seven measured activation energies of eliminations from silanes, halodisilanes and germanes in the gas, r²SCAN+rVV10 with zero-point terms was off by 0.18 eV on average (8%), and missed our mark on the changes between like reactions (0.28 eV off, or about 100% of their mean size). On those molecules ωB97M-V (7%) and CCSD(T) (5%) met our marks. The highest step of one atom's removal didn't predict the measured activation energies of eight whole etches of Si and SiO₂, and missed our mark. Three of those, all by halogens or their atoms, had a stage for which no path to a stable product was found, and the other five were off by 0.8 eV on average (about 80%). These checks, and any counts of repeated searches, are from calculations in our DFT code, another code. The quickest 26 of 28 steps that were searched afresh in both codes had the same sort of outcome, though in one a search found only a part of the path. Their r²SCAN+rVV10 barriers and other energies differed by a mean 0.018 eV (under 2%), and by at most 0.05 eV but for two reaction energies (0.13 and 0.28 eV), whose searches probably found different products. The other 2 weren't compared. RPBE has no dispersion term, so can put a state that dispersion binds, as it does a large adsorbed molecule, far too high. The methods' agreement is therefore also counted without it."}], "members": [{"member": "amorphous SiO₂ with 4.1 F per nm²; site 1; (*O)₃SiF; bond to *O (a back bond)", "note": "Its own record lists a doubt.", "r²SCAN+rVV10": 2.28, "CCSD(T) on a cluster": 2.62, "HSE06-D3(BJ)": 2.6, "rev-vdW-DF2": 2.21, "RPBE": 2.95, "ωB97M-V on a cluster": 2.47}, {"member": "amorphous SiO₂ with 4.1 OH per nm²; site 1; (*O)₃SiF; bond to *O (a back bond)", "note": "Its own record lists a doubt. It counts from a form of the surface 0.25 eV below the prepared one.", "r²SCAN+rVV10": 2.08, "CCSD(T) on a cluster": 2.44, "HSE06-D3(BJ)": 2.4, "rev-vdW-DF2": 2.0, "RPBE": 2.78, "ωB97M-V on a cluster": 2.29}, {"member": "amorphous Si₃N₄ with 4.3 F and 4.3 NH per nm²; site 1; (*N)₃SiF; bond to *N (a back bond)", "note": "Its own record lists a doubt.", "r²SCAN+rVV10": 1.85, "HSE06-D3(BJ)": 2.13, "rev-vdW-DF2": 1.88, "RPBE": 2.42}, {"member": "amorphous Si₃N₄ with 4.3 F and 4.3 NH per nm²; site 2; (*N)₂(*NH)SiF; bond to *NH (a back bond)", "note": "Other bonds changed too, so its value isn't this step's. The bond may stay as a dative one, so this is an addition across it. One of its states has no gap, and so no true spin state."}, {"member": "α-cristobalite SiO₂(101) with 4.9 F per nm²; site 1; (*O)₃SiF; bond to *O (a back bond)", "r²SCAN+rVV10": 2.38, "CCSD(T) on a cluster": 2.75, "HSE06-D3(BJ)": 2.69, "rev-vdW-DF2": 2.29, "RPBE": 2.9, "ωB97M-V on a cluster": 2.6}, {"member": "α-cristobalite SiO₂(101) with 4.9 single silanols per nm²; site 1; (*O)₃SiF; bond to *O (a back bond)", "r²SCAN+rVV10": 2.28, "CCSD(T) on a cluster": 2.69, "HSE06-D3(BJ)": 2.63, "rev-vdW-DF2": 2.24, "RPBE": 2.99, "ωB97M-V on a cluster": 2.53}, {"member": "β-Si₃N₄(0001) with 6.0 F and 6.0 NH per nm²; site 1; (*N)₂(*NH)SiF; bond to *NH (a back bond)", "note": "Its own record lists a doubt. Its path passes a lower adduct in which the bond stays as a dative one (intermediate 2, 0.88 eV below the product in r²SCAN+rVV10), and like steps that are written as additions stop at that adduct. ", "r²SCAN+rVV10": 2.9, "CCSD(T) on a cluster": 3.35, "HSE06-D3(BJ)": 3.31, "rev-vdW-DF2": 2.86, "RPBE": 3.83, "ωB97M-V on a cluster": 3.3}, {"member": "β-Si₃N₄(0001) with 6.0 NH₂ and 6.0 NH per nm²; site 1; (*N)₂(*NH)SiF; bond to *NH (a back bond)", "note": "No path was found. The bond may stay as a dative one, so this is an addition across it."}], "agreement": {"margin": 0.03, "all methods but CCSD(T) on a cluster and RPBE and ωB97M-V on a cluster": {"on_each_member's_sign": {"agree": 6, "disagree": 0}, "on_each_pair's_order": {"agree": 14, "disagree": 0, "too_close_to_tell": 1}}, "all methods": {"on_each_member's_sign": {"agree": 6, "disagree": 0}, "on_each_pair's_order": {"agree": 12, "disagree": 2, "too_close_to_tell": 1}}, "HSE06-D3(BJ) against r²SCAN+rVV10": {"on_each_member's_sign": {"agree": 6, "disagree": 0}, "on_each_pair's_order": {"agree": 14, "disagree": 0, "too_close_to_tell": 1}, "mean_difference": 0.332, "mean_absolute_difference_as_percent_of_the_mean_size": 14.5, "mean_absolute_difference_in_changes_between_members_as_percent_of_their_mean_size": 12.5}, "rev-vdW-DF2 against r²SCAN+rVV10": {"on_each_member's_sign": {"agree": 6, "disagree": 0}, "on_each_pair's_order": {"agree": 14, "disagree": 0, "too_close_to_tell": 1}, "mean_difference": -0.0483, "mean_absolute_difference_as_percent_of_the_mean_size": 2.5, "mean_absolute_difference_in_changes_between_members_as_percent_of_their_mean_size": 12.2}, "RPBE against r²SCAN+rVV10": {"on_each_member's_sign": {"agree": 6, "disagree": 0}, "on_each_pair's_order": {"agree": 12, "disagree": 2, "too_close_to_tell": 1}, "mean_difference": 0.683, "mean_absolute_difference_as_percent_of_the_mean_size": 29.8, "mean_absolute_difference_in_changes_between_members_as_percent_of_their_mean_size": 40.7}, "CCSD(T) on a cluster against r²SCAN+rVV10": {"on_each_member's_sign": {"agree": 5, "disagree": 0}, "on_each_pair's_order": {"agree": 9, "disagree": 0, "too_close_to_tell": 1}, "mean_difference": 0.386, "mean_absolute_difference_as_percent_of_the_mean_size": 16.2, "mean_absolute_difference_in_changes_between_members_as_percent_of_their_mean_size": 15.5}, "ωB97M-V on a cluster against r²SCAN+rVV10": {"on_each_member's_sign": {"agree": 5, "disagree": 0}, "on_each_pair's_order": {"agree": 9, "disagree": 0, "too_close_to_tell": 1}, "mean_difference": 0.254, "mean_absolute_difference_as_percent_of_the_mean_size": 10.7, "mean_absolute_difference_in_changes_between_members_as_percent_of_their_mean_size": 26.4}}}, {"quantity": "the adsorption energy, in eV", "methods_and_checks": [{"for": ["amorphous SiO₂ with 4.1 F per nm²; site 1; (*O)₃SiF; bond to *O (a back bond)", "amorphous SiO₂ with 4.1 OH per nm²; site 1; (*O)₃SiF; bond to *O (a back bond)", "α-cristobalite SiO₂(101) with 4.9 F per nm²; site 1; (*O)₃SiF; bond to *O (a back bond)", "α-cristobalite SiO₂(101) with 4.9 single silanols per nm²; site 1; (*O)₃SiF; bond to *O (a back bond)", "β-Si₃N₄(0001) with 6.0 F and 6.0 NH per nm²; site 1; (*N)₂(*NH)SiF; bond to *NH (a back bond)"], "about": "Plane-wave PAW DFT on slabs in VASP 6.6.1, with no zero-point terms. A learned potential proposed the structures, r²SCAN+rVV10 converged them, and any other method is a single point on those. Where 17 saddles from the same search were set against experiments, mostly for small molecules on silicon and metals, r²SCAN+rVV10's energy from the gas was off by 0.38 eV on average (70% of their mean size), and too low in 16. Against seven measured activation energies of eliminations from silanes, halodisilanes and germanes in the gas, r²SCAN+rVV10 with zero-point terms was off by 0.18 eV on average (8%), and missed our mark on the changes between like reactions (0.28 eV off, or about 100% of their mean size). On those molecules ωB97M-V (7%) and CCSD(T) (5%) met our marks. The highest step of one atom's removal didn't predict the measured activation energies of eight whole etches of Si and SiO₂, and missed our mark. Three of those, all by halogens or their atoms, had a stage for which no path to a stable product was found, and the other five were off by 0.8 eV on average (about 80%). These checks, and any counts of repeated searches, are from calculations in our DFT code, another code. The quickest 26 of 28 steps that were searched afresh in both codes had the same sort of outcome, though in one a search found only a part of the path. Their r²SCAN+rVV10 barriers and other energies differed by a mean 0.018 eV (under 2%), and by at most 0.05 eV but for two reaction energies (0.13 and 0.28 eV), whose searches probably found different products. The other 2 weren't compared. RPBE has no dispersion term, so can put a state that dispersion binds, as it does a large adsorbed molecule, far too high. The methods' agreement is therefore also counted without it. A value “on a cluster” is a hybrid's on the slab, corrected to the named method on a cluster that is cut from it, and so isn't independent of that hybrid's."}, {"for": ["amorphous Si₃N₄ with 4.3 F and 4.3 NH per nm²; site 1; (*N)₃SiF; bond to *N (a back bond)", "amorphous Si₃N₄ with 4.3 F and 4.3 NH per nm²; site 2; (*N)₂(*NH)SiF; bond to *NH (a back bond)", "β-Si₃N₄(0001) with 6.0 NH₂ and 6.0 NH per nm²; site 1; (*N)₂(*NH)SiF; bond to *NH (a back bond)"], "about": "Plane-wave PAW DFT on slabs in VASP 6.6.1, with no zero-point terms. A learned potential proposed the structures, r²SCAN+rVV10 converged them, and any other method is a single point on those. Where 17 saddles from the same search were set against experiments, mostly for small molecules on silicon and metals, r²SCAN+rVV10's energy from the gas was off by 0.38 eV on average (70% of their mean size), and too low in 16. Against seven measured activation energies of eliminations from silanes, halodisilanes and germanes in the gas, r²SCAN+rVV10 with zero-point terms was off by 0.18 eV on average (8%), and missed our mark on the changes between like reactions (0.28 eV off, or about 100% of their mean size). On those molecules ωB97M-V (7%) and CCSD(T) (5%) met our marks. The highest step of one atom's removal didn't predict the measured activation energies of eight whole etches of Si and SiO₂, and missed our mark. Three of those, all by halogens or their atoms, had a stage for which no path to a stable product was found, and the other five were off by 0.8 eV on average (about 80%). These checks, and any counts of repeated searches, are from calculations in our DFT code, another code. The quickest 26 of 28 steps that were searched afresh in both codes had the same sort of outcome, though in one a search found only a part of the path. Their r²SCAN+rVV10 barriers and other energies differed by a mean 0.018 eV (under 2%), and by at most 0.05 eV but for two reaction energies (0.13 and 0.28 eV), whose searches probably found different products. The other 2 weren't compared. RPBE has no dispersion term, so can put a state that dispersion binds, as it does a large adsorbed molecule, far too high. The methods' agreement is therefore also counted without it."}], "members": [{"member": "amorphous SiO₂ with 4.1 F per nm²; site 1; (*O)₃SiF; bond to *O (a back bond)", "note": "Its own record lists a doubt.", "r²SCAN+rVV10": -0.35, "CCSD(T) on a cluster": -0.31, "HSE06-D3(BJ)": -0.31, "rev-vdW-DF2": -0.31, "RPBE": 0.21, "ωB97M-V on a cluster": -0.31}, {"member": "amorphous SiO₂ with 4.1 OH per nm²; site 1; (*O)₃SiF; bond to *O (a back bond)", "note": "Its own record lists a doubt. It counts from a form of the surface 0.25 eV below the prepared one.", "r²SCAN+rVV10": -0.42, "CCSD(T) on a cluster": -0.37, "HSE06-D3(BJ)": -0.36, "rev-vdW-DF2": -0.36, "RPBE": 0.15, "ωB97M-V on a cluster": -0.37}, {"member": "amorphous Si₃N₄ with 4.3 F and 4.3 NH per nm²; site 1; (*N)₃SiF; bond to *N (a back bond)", "note": "Its own record lists a doubt.", "r²SCAN+rVV10": -0.4, "HSE06-D3(BJ)": -0.39, "rev-vdW-DF2": -0.37, "RPBE": -0.02}, {"member": "amorphous Si₃N₄ with 4.3 F and 4.3 NH per nm²; site 2; (*N)₂(*NH)SiF; bond to *NH (a back bond)", "note": "Its own record lists a doubt. The bond may stay as a dative one, so this is an addition across it. One of its states has no gap, and so no true spin state.", "r²SCAN+rVV10": -0.43, "HSE06-D3(BJ)": -0.38, "rev-vdW-DF2": -0.38, "RPBE": -0.01}, {"member": "α-cristobalite SiO₂(101) with 4.9 F per nm²; site 1; (*O)₃SiF; bond to *O (a back bond)", "r²SCAN+rVV10": -0.32, "CCSD(T) on a cluster": -0.24, "HSE06-D3(BJ)": -0.23, "rev-vdW-DF2": -0.25, "RPBE": 0.1, "ωB97M-V on a cluster": -0.25}, {"member": "α-cristobalite SiO₂(101) with 4.9 single silanols per nm²; site 1; (*O)₃SiF; bond to *O (a back bond)", "r²SCAN+rVV10": -0.46, "CCSD(T) on a cluster": -0.41, "HSE06-D3(BJ)": -0.41, "rev-vdW-DF2": -0.42, "RPBE": -0.06, "ωB97M-V on a cluster": -0.41}, {"member": "β-Si₃N₄(0001) with 6.0 F and 6.0 NH per nm²; site 1; (*N)₂(*NH)SiF; bond to *NH (a back bond)", "note": "Its own record lists a doubt. Its path passes a lower adduct in which the bond stays as a dative one (intermediate 2, 0.88 eV below the product in r²SCAN+rVV10), and like steps that are written as additions stop at that adduct.", "r²SCAN+rVV10": -0.41, "CCSD(T) on a cluster": -0.33, "HSE06-D3(BJ)": -0.32, "rev-vdW-DF2": -0.34, "RPBE": 0.08, "ωB97M-V on a cluster": -0.32}, {"member": "β-Si₃N₄(0001) with 6.0 NH₂ and 6.0 NH per nm²; site 1; (*N)₂(*NH)SiF; bond to *NH (a back bond)", "note": "Its own record lists a doubt. The bond may stay as a dative one, so this is an addition across it.", "r²SCAN+rVV10": -0.29, "HSE06-D3(BJ)": -0.26, "rev-vdW-DF2": -0.25, "RPBE": 0.04}], "agreement": {"margin": 0.03, "all methods but CCSD(T) on a cluster and RPBE and ωB97M-V on a cluster": {"on_each_member's_sign": {"agree": 8, "disagree": 0}, "on_each_pair's_order": {"agree": 17, "disagree": 0, "too_close_to_tell": 11}}, "all methods": {"on_each_member's_sign": {"agree": 1, "disagree": 5, "too_close_to_tell": 2}, "on_each_pair's_order": {"agree": 12, "disagree": 6, "too_close_to_tell": 10}}, "HSE06-D3(BJ) against r²SCAN+rVV10": {"on_each_member's_sign": {"agree": 8, "disagree": 0}, "on_each_pair's_order": {"agree": 17, "disagree": 0, "too_close_to_tell": 11}, "mean_difference": 0.0525, "mean_absolute_difference_as_percent_of_the_mean_size": 13.6, "mean_absolute_difference_in_changes_between_members_as_percent_of_their_mean_size": 46.9}, "rev-vdW-DF2 against r²SCAN+rVV10": {"on_each_member's_sign": {"agree": 8, "disagree": 0}, "on_each_pair's_order": {"agree": 18, "disagree": 0, "too_close_to_tell": 10}, "mean_difference": 0.05, "mean_absolute_difference_as_percent_of_the_mean_size": 13.0, "mean_absolute_difference_in_changes_between_members_as_percent_of_their_mean_size": 25.5}, "RPBE against r²SCAN+rVV10": {"on_each_member's_sign": {"agree": 1, "disagree": 5, "too_close_to_tell": 2}, "on_each_pair's_order": {"agree": 14, "disagree": 4, "too_close_to_tell": 10}, "mean_difference": 0.446, "mean_absolute_difference_as_percent_of_the_mean_size": 115.9, "mean_absolute_difference_in_changes_between_members_as_percent_of_their_mean_size": 145.4}, "CCSD(T) on a cluster against r²SCAN+rVV10": {"on_each_member's_sign": {"agree": 5, "disagree": 0}, "on_each_pair's_order": {"agree": 7, "disagree": 0, "too_close_to_tell": 3}, "mean_difference": 0.06, "mean_absolute_difference_as_percent_of_the_mean_size": 15.3, "mean_absolute_difference_in_changes_between_members_as_percent_of_their_mean_size": 31.4}, "ωB97M-V on a cluster against r²SCAN+rVV10": {"on_each_member's_sign": {"agree": 5, "disagree": 0}, "on_each_pair's_order": {"agree": 7, "disagree": 0, "too_close_to_tell": 3}, "mean_difference": 0.06, "mean_absolute_difference_as_percent_of_the_mean_size": 15.3, "mean_absolute_difference_in_changes_between_members_as_percent_of_their_mean_size": 34.3}}}, {"quantity": "the reaction energy, in eV", "methods_and_checks": [{"for": ["amorphous SiO₂ with 4.1 F per nm²; site 1; (*O)₃SiF; bond to *O (a back bond)", "amorphous SiO₂ with 4.1 OH per nm²; site 1; (*O)₃SiF; bond to *O (a back bond)", "α-cristobalite SiO₂(101) with 4.9 F per nm²; site 1; (*O)₃SiF; bond to *O (a back bond)", "α-cristobalite SiO₂(101) with 4.9 single silanols per nm²; site 1; (*O)₃SiF; bond to *O (a back bond)", "β-Si₃N₄(0001) with 6.0 F and 6.0 NH per nm²; site 1; (*N)₂(*NH)SiF; bond to *NH (a back bond)"], "about": "Plane-wave PAW DFT on slabs in VASP 6.6.1, with no zero-point terms. A learned potential proposed the structures, r²SCAN+rVV10 converged them, and any other method is a single point on those. Where 17 saddles from the same search were set against experiments, mostly for small molecules on silicon and metals, r²SCAN+rVV10's energy from the gas was off by 0.38 eV on average (70% of their mean size), and too low in 16. Against seven measured activation energies of eliminations from silanes, halodisilanes and germanes in the gas, r²SCAN+rVV10 with zero-point terms was off by 0.18 eV on average (8%), and missed our mark on the changes between like reactions (0.28 eV off, or about 100% of their mean size). On those molecules ωB97M-V (7%) and CCSD(T) (5%) met our marks. The highest step of one atom's removal didn't predict the measured activation energies of eight whole etches of Si and SiO₂, and missed our mark. Three of those, all by halogens or their atoms, had a stage for which no path to a stable product was found, and the other five were off by 0.8 eV on average (about 80%). These checks, and any counts of repeated searches, are from calculations in our DFT code, another code. The quickest 26 of 28 steps that were searched afresh in both codes had the same sort of outcome, though in one a search found only a part of the path. Their r²SCAN+rVV10 barriers and other energies differed by a mean 0.018 eV (under 2%), and by at most 0.05 eV but for two reaction energies (0.13 and 0.28 eV), whose searches probably found different products. The other 2 weren't compared. RPBE has no dispersion term, so can put a state that dispersion binds, as it does a large adsorbed molecule, far too high. The methods' agreement is therefore also counted without it. A value “on a cluster” is a hybrid's on the slab, corrected to the named method on a cluster that is cut from it, and so isn't independent of that hybrid's."}, {"for": ["amorphous Si₃N₄ with 4.3 F and 4.3 NH per nm²; site 1; (*N)₃SiF; bond to *N (a back bond)", "amorphous Si₃N₄ with 4.3 F and 4.3 NH per nm²; site 2; (*N)₂(*NH)SiF; bond to *NH (a back bond)", "β-Si₃N₄(0001) with 6.0 NH₂ and 6.0 NH per nm²; site 1; (*N)₂(*NH)SiF; bond to *NH (a back bond)"], "about": "Plane-wave PAW DFT on slabs in VASP 6.6.1, with no zero-point terms. A learned potential proposed the structures, r²SCAN+rVV10 converged them, and any other method is a single point on those. Where 17 saddles from the same search were set against experiments, mostly for small molecules on silicon and metals, r²SCAN+rVV10's energy from the gas was off by 0.38 eV on average (70% of their mean size), and too low in 16. Against seven measured activation energies of eliminations from silanes, halodisilanes and germanes in the gas, r²SCAN+rVV10 with zero-point terms was off by 0.18 eV on average (8%), and missed our mark on the changes between like reactions (0.28 eV off, or about 100% of their mean size). On those molecules ωB97M-V (7%) and CCSD(T) (5%) met our marks. The highest step of one atom's removal didn't predict the measured activation energies of eight whole etches of Si and SiO₂, and missed our mark. Three of those, all by halogens or their atoms, had a stage for which no path to a stable product was found, and the other five were off by 0.8 eV on average (about 80%). These checks, and any counts of repeated searches, are from calculations in our DFT code, another code. The quickest 26 of 28 steps that were searched afresh in both codes had the same sort of outcome, though in one a search found only a part of the path. Their r²SCAN+rVV10 barriers and other energies differed by a mean 0.018 eV (under 2%), and by at most 0.05 eV but for two reaction energies (0.13 and 0.28 eV), whose searches probably found different products. The other 2 weren't compared. RPBE has no dispersion term, so can put a state that dispersion binds, as it does a large adsorbed molecule, far too high. The methods' agreement is therefore also counted without it."}], "members": [{"member": "amorphous SiO₂ with 4.1 F per nm²; site 1; (*O)₃SiF; bond to *O (a back bond)", "note": "Its own record lists a doubt. It's to the lowest product found, which is at another bond or site than the path. The path's own is +0.54 eV in r²SCAN+rVV10.", "r²SCAN+rVV10": -1.35, "HSE06-D3(BJ)": -1.36, "rev-vdW-DF2": -1.34, "RPBE": -1.08}, {"member": "amorphous SiO₂ with 4.1 OH per nm²; site 1; (*O)₃SiF; bond to *O (a back bond)", "note": "Its own record lists a doubt. It counts from a form of the surface 0.25 eV below the prepared one.", "r²SCAN+rVV10": -1.45, "CCSD(T) on a cluster": -1.46, "HSE06-D3(BJ)": -1.44, "rev-vdW-DF2": -1.41, "RPBE": -1.11, "ωB97M-V on a cluster": -1.42}, {"member": "amorphous Si₃N₄ with 4.3 F and 4.3 NH per nm²; site 1; (*N)₃SiF; bond to *N (a back bond)", "note": "Its own record lists a doubt.", "r²SCAN+rVV10": -1.21, "HSE06-D3(BJ)": -1.11, "rev-vdW-DF2": -1.01, "RPBE": -0.21}, {"member": "amorphous Si₃N₄ with 4.3 F and 4.3 NH per nm²; site 2; (*N)₂(*NH)SiF; bond to *NH (a back bond)", "note": "Other bonds changed too, so its value isn't this step's. The bond may stay as a dative one, so this is an addition across it. One of its states has no gap, and so no true spin state."}, {"member": "α-cristobalite SiO₂(101) with 4.9 F per nm²; site 1; (*O)₃SiF; bond to *O (a back bond)", "r²SCAN+rVV10": 0.1, "CCSD(T) on a cluster": 0.21, "HSE06-D3(BJ)": 0.27, "rev-vdW-DF2": 0.25, "RPBE": 0.98, "ωB97M-V on a cluster": 0.21}, {"member": "α-cristobalite SiO₂(101) with 4.9 single silanols per nm²; site 1; (*O)₃SiF; bond to *O (a back bond)", "r²SCAN+rVV10": 0.13, "CCSD(T) on a cluster": 0.22, "HSE06-D3(BJ)": 0.28, "rev-vdW-DF2": 0.3, "RPBE": 1.04, "ωB97M-V on a cluster": 0.23}, {"member": "β-Si₃N₄(0001) with 6.0 F and 6.0 NH per nm²; site 1; (*N)₂(*NH)SiF; bond to *NH (a back bond)", "note": "Its own record lists a doubt. Its path passes a lower adduct in which the bond stays as a dative one (intermediate 2, 0.88 eV below the product in r²SCAN+rVV10), and like steps that are written as additions stop at that adduct.", "r²SCAN+rVV10": 1.95, "CCSD(T) on a cluster": 2.05, "HSE06-D3(BJ)": 2.12, "rev-vdW-DF2": 2.0, "RPBE": 2.95, "ωB97M-V on a cluster": 2.03}, {"member": "β-Si₃N₄(0001) with 6.0 NH₂ and 6.0 NH per nm²; site 1; (*N)₂(*NH)SiF; bond to *NH (a back bond)", "note": "Its own record lists a doubt. The bond may stay as a dative one, so this is an addition across it.", "r²SCAN+rVV10": 1.34, "HSE06-D3(BJ)": 1.47, "rev-vdW-DF2": 1.42, "RPBE": 2.47}], "agreement": {"margin": 0.03, "all methods but RPBE and CCSD(T) on a cluster and ωB97M-V on a cluster": {"on_each_member's_sign": {"agree": 7, "disagree": 0}, "on_each_pair's_order": {"agree": 20, "disagree": 0, "too_close_to_tell": 1}}, "all methods": {"on_each_member's_sign": {"agree": 7, "disagree": 0}, "on_each_pair's_order": {"agree": 19, "disagree": 0, "too_close_to_tell": 2}}, "HSE06-D3(BJ) against r²SCAN+rVV10": {"on_each_member's_sign": {"agree": 7, "disagree": 0}, "on_each_pair's_order": {"agree": 20, "disagree": 0, "too_close_to_tell": 1}, "mean_difference": 0.103, "mean_absolute_difference_as_percent_of_the_mean_size": 9.8, "mean_absolute_difference_in_changes_between_members_as_percent_of_their_mean_size": 5.4}, "rev-vdW-DF2 against r²SCAN+rVV10": {"on_each_member's_sign": {"agree": 7, "disagree": 0}, "on_each_pair's_order": {"agree": 20, "disagree": 0, "too_close_to_tell": 1}, "mean_difference": 0.1, "mean_absolute_difference_as_percent_of_the_mean_size": 9.3, "mean_absolute_difference_in_changes_between_members_as_percent_of_their_mean_size": 5.5}, "RPBE against r²SCAN+rVV10": {"on_each_member's_sign": {"agree": 7, "disagree": 0}, "on_each_pair's_order": {"agree": 19, "disagree": 0, "too_close_to_tell": 2}, "mean_difference": 0.79, "mean_absolute_difference_as_percent_of_the_mean_size": 73.4, "mean_absolute_difference_in_changes_between_members_as_percent_of_their_mean_size": 23.8}, "CCSD(T) on a cluster against r²SCAN+rVV10": {"on_each_member's_sign": {"agree": 4, "disagree": 0}, "on_each_pair's_order": {"agree": 5, "disagree": 0, "too_close_to_tell": 1}, "mean_difference": 0.0725, "mean_absolute_difference_as_percent_of_the_mean_size": 8.5, "mean_absolute_difference_in_changes_between_members_as_percent_of_their_mean_size": 3.6}, "ωB97M-V on a cluster against r²SCAN+rVV10": {"on_each_member's_sign": {"agree": 4, "disagree": 0}, "on_each_pair's_order": {"agree": 5, "disagree": 0, "too_close_to_tell": 1}, "mean_difference": 0.08, "mean_absolute_difference_as_percent_of_the_mean_size": 8.8, "mean_absolute_difference_in_changes_between_members_as_percent_of_their_mean_size": 2.5}}}]}